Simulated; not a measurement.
{"formula": "RbLiUSe3", "space_group": "P2_1/m", "property": "magnetic ground state among collinear orders", "method": {"name": "r²SCAN+rVV10", "program": "dft", "known_error": "On compounds of Ce, Yb and the actinides in our tests, it told rightly whether a magnet has a net moment or is an antiferromagnet in 29 of 41, and gave moments to 30 of 43 that have no magnetic order. Its competing phases and elements may have used any of our builds. Put on one zero, their energies agreed within 0.13 meV per atom in nine of ten, but about one magnetic run in fifty ended in another state."}, "notes": ["The moments are spins alone, and a site's is that within a sphere whose radius is about 0.4 of its atom's shortest bond.", "A label such as Se1 counts that element's sites, in the structure's order.", "The values with spin–orbit coupling rest on a further run, with no atom moved and the spins started along c. All the others leave it out. A small change in an actinide's spin doesn't show that the coupling matters little.", "The polarisation is averaged over about 0.1 eV.", "A partly filled 5f shell has several states in r²SCAN, and a calculation can end in one that is up to 0.1 eV per atom above the lowest, with another gap and another ranking of the magnetic orders.", "The moments on uranium are the spins alone, without the orbital moment, which opposes the spin and is usually as large or larger. The real moments on uranium, and their order, may be quite different, or they may vanish.", "r²SCAN+rVV10 can give a metal moments that are too large, or that the real one lacks, and can choose the wrong order."], "caution": "Some of these results are doubtful; see the notes after them.", "values": {"magnetic_order": "ferromagnetic", "kind_of_order_is_decided_in_this_method": false, "net_moment_μB_per_formula_unit": 2.0, "magnetisation_T": 0.13, "site_moments_μB": {"U": 1.98, "Se1": -0.06, "Se2": -0.08, "Se3": -0.05}, "spin_polarisation_at_fermi_level_percent": 100, "whole_band_gap_of_the_insulating_spin_eV": 2.65, "with_spin_orbit": {"sizes_of_spin_moments_μB": {"U": 1.86}, "net_spin_moment_μB_per_formula_unit": 1.9}, "without_it_on_the_same_k_points": {"sizes_of_spin_moments_μB": {"U": 1.99}, "net_spin_moment_μB_per_formula_unit": 2.0}, "list_of_orders": [{"order": "parallel spins", "energy_meV_per_magnetic_atom": 0}, {"order": "spins opposed in none of the U–U pairs at 4.27 Å, none at 4.30 Å, all at 7.56 Å and none at 7.71 Å", "energy_meV_per_magnetic_atom": 0.0}, {"order": "spins opposed in none of the U–U pairs at 4.27 Å, none at 4.30 Å, none at 7.56 Å and all at 7.71 Å", "energy_meV_per_magnetic_atom": 0.3}, {"order": "spins opposed in none of the U–U pairs at 4.27 Å, none at 4.30 Å, all at 7.56 Å and all at 7.71 Å", "energy_meV_per_magnetic_atom": 0.4}, {"order": "spins opposed in all of the U–U pairs at 4.27 Å, half at 4.30 Å, half at 7.56 Å and half at 7.71 Å", "energy_meV_per_magnetic_atom": 4.0}]}, "structure": {"cell": {"a": 9.094, "b": 4.272, "c": 9.583, "beta": 107.07}, "sites": [["Rb", "2e", 0.2091, 0.25, 0.2556], ["Li", "2e", 0.0798, 0.25, 0.5945], ["U", "2e", 0.6811, 0.25, 0.1548], ["Se", "2e", 0.1231, 0.25, 0.8698], ["Se", "2e", 0.5348, 0.25, 0.8452], ["Se", "2e", 0.7937, 0.25, 0.4544]], "relaxed_in": "r²SCAN+rVV10", "starting_structure": "a calculated one from the Alexandria database"}, "ground_state": {"method": "r²SCAN+rVV10", "program": "dft", "energy_above_hull_meV_per_atom": 24}, "notes_on_the_results": {"notes": ["By their coarse meshes of k-points, the list's energies can be several meV off.", "The crystal lies 24 meV per atom above another structure of this formula, one from OQMD in space group Cmcm.", "The magnetic order is undecided, since the lowest states are too close to rank with confidence. One of them has opposed spins and no net moment, and the values are for another.", "This is the lowest state found from ten collinear starts. The list's distances and energies, per U, are from rougher runs with fewer k-points, on the structure relaxed from parallel spins. With the full k-points, and relaxed only where that promised a gain, the best other state lies within 0.1 meV per U of it. The list leaves out further states, from +2.5 up.", "It is a half-metal, with its gap in the minority spin. r²SCAN puts the filled 5f levels of uranium too high and the empty ones too low, which can close a gap, and then makes its magnetic order and spin polarisation unreliable."]}}